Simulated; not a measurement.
{"property": "binding energies and charge levels of a defect pair", "host": "β-Ga₂O₃", "formula": "Ga2O3", "space_group": "C2/m", "defect": "N on a site of O next to S on a site of O", "symbol": "N_O–S_O", "method": "The defects' values and the gaps are calculated by DFT, and not measured. The main ones are the hybrid HSE06's, with PBE0's and r²SCAN's beside them where those were obtained. The program is the DFT code, a plane-wave PAW code, at 420 eV, with one mean-value k-point in each supercell. In every functional the cell is held at r²SCAN's lattice, and the host's sites and the distances between them are r²SCAN's. At each charge r²SCAN relaxed many starts in the small cell (sites, bonds made or broken, spins and random moves), and the best of those in the main cell. HSE06 then relaxed the best few at the charges that might be stable, with further starts where a carrier might settle on one atom. PBE0, whose gap is wider, relaxed HSE06's lowest states again. Charged cells have Kumagai and Oba's correction (Phys. Rev. B 89, 195205), by our own code, with the static permittivity. Band edges are the perfect crystal's in the same functional, a hybrid's from a coarse mesh plus r²SCAN's change to a fine one, and they aren't shifted to the measured gap. As a check of the size, r²SCAN's lowest structures were relaxed again in the large cell. There is no spin–orbit coupling, dispersion term or vibrational energy. Each run's spin is collinear and fixed. Open shells with no net spin were tried only on dangling bonds in a covalent crystal, or where some moments had turned over by themselves. Holes on separate anions were mostly tried only with parallel spins, so their net spin is undecided.", "known_error": "Against 60 measured levels of pairs, most of them in Si and none a deep one in an oxide, this method's HSE06 missed by 0.09 eV on average and by at most 0.42, so close levels or spins may be in the wrong order, and 14 of the 60 came out metastable or at or beyond a band's edge. Against 18 measured binding energies HSE06 missed by 0.21 eV on average and by at most 0.74, nearly always binding too strongly. Other functionals' values weren't checked against measurements. Levels in wide-gap oxides and nitrides are probably less sure, since they move with the share of exact exchange. The large cell moved about 95% of r²SCAN's levels and bindings by 0.09 eV or less, though it tends to move a layered host's further. Searching 61 defects again, with three times the random moves, found a lower state in HSE06 for 5 of them, by 0.2 to 0.5 eV, and at 7 of 183 stable charges.", "definitions": "The two parts are nearest neighbours of their kinds of site, and an interstitial lies beside its partner or on an atom beside it. A binding energy is the separate parts' energy less the pair's, so it's positive where they attract. At a fixed charge the parts share it in the cheapest way that their counted states allow, which may leave a hole (h⁺) or an electron (e⁻) to the crystal. At a given Fermi level each has its own stable charge, and electrons come and go at that level. A neutral defect is the lowest of its neutral state and its charged ones with their carriers given to the crystal, at the band's edge or self-trapped. Each charge has the lowest sites, shape and spin that were found for it, so a level may join states on unlike sites. Levels are thermodynamic. Stable charges, structures and unlabelled values are HSE06's. A level at or just beyond an edge is of a localised state, and may lie inside the real gap, above all where HSE06's is too narrow. Another functional's values are for the same charges, from its own valence band, and may lie outside its own gap. They're left out where no such state was obtained in it, or its lowest isn't counted. A state isn't counted if a carrier has over 30% of its weight spread on the far half of the atoms, so shallow, hydrogen-like levels are missing, and such a donor or acceptor shows as charged across the gap. Nor is one in which the host breaks down at an extreme charge, by joining its anions with more holes than the parts bring or by further atoms leaving their sites, though most that have a milder charge's shape do count, as do most pairs with v_O at +2. Such states weren't searched in full. A state's energy is its cell's less the perfect cell's, with its electrons exchanged at the valence band's top and no reservoir for its atoms. Its nearest atoms are in Å from its middle. An atom's moment is the spin in its share of the cell, which can be a neighbour's dangling bond's. A small v is a vacancy.", "notes_with_values_in_HSE06_unless_they_name_another_method": ["Some of these results are doubtful; see the notes after them."], "band_gap_eV": {"HSE06": 4.18, "PBE0": 4.9, "r2SCAN": 3.03}, "binding_energies": {"at_fixed_charge": [{"reaction": "N_O(+1) + S_O(+4) → N_O–S_O(+5)", "doubt": "Undecided, since in HSE06 it would move by +0.4 eV with the rearranged states that aren't counted.", "binding_eV": {"HSE06": 0.85, "PBE0": 0.85, "r2SCAN": 0.84}}, {"reaction": "N_O(+1) + S_O(+2) → N_O–S_O(+3)", "binding_eV": {"HSE06": 1.28, "PBE0": 1.28, "r2SCAN": 1.28, "r2SCAN_in_the_large_cell": 1.25}}, {"reaction": "N_O(+1) + S_O(0) → N_O–S_O(+1)", "binding_eV": {"HSE06": 1.83, "PBE0": 1.83, "r2SCAN": 1.86, "r2SCAN_in_the_large_cell": 1.86}}, {"reaction": "N_O(-1) + S_O(0) → N_O–S_O(-1)", "binding_eV": {"HSE06": 0.04, "PBE0": 0.04, "r2SCAN": 0.04, "r2SCAN_in_the_large_cell": 0.04}}], "by_fermi_level_in_HSE06": [{"fermi_level": "the host's own trapped hole's", "reaction": "N_O(+4) + S_O(+4) + 3 e⁻ → N_O–S_O(+5)", "doubt": "Undecided, since in HSE06 it would move by -1.7 eV with the rearranged states that aren't counted.", "binding_eV": {"HSE06": -1.59}}, {"fermi_level": "mid-gap", "reaction": "N_O(0) + S_O(0) → N_O–S_O(+1) + e⁻", "binding_eV": {"HSE06": 1.35}}, {"fermi_level": "the conduction band's bottom", "reaction": "N_O(-1) + S_O(0) → N_O–S_O(-1)", "binding_eV": {"HSE06": 0.04}}], "between_neutral_defects_in_HSE06": {"binding_eV": {"HSE06": 0.03}, "with_their_carriers_in_the_crystal": []}, "further_apart_in_r2SCAN": {"charge": -1, "about": "Some pairings beyond nearest neighbours, on the nearest pair's kinds of site, each relaxed once at its spin, with no search. A negative energy means that it's bound more strongly.", "pairings": [{"sites_apart_Å": 4.01, "energy_above_the_nearest_pair_eV": {"r2SCAN": -0.07}}, {"sites_apart_Å": 4.41, "energy_above_the_nearest_pair_eV": {"r2SCAN": 0.04}}, {"sites_apart_Å": 4.41, "energy_above_the_nearest_pair_eV": {"r2SCAN": 0.06}}]}}, "stable_charges_in_HSE06": [5, 3, 1, -1], "charge_transition_levels": [{"transition": "(+5/+3)", "above_valence_band_eV": {"HSE06": 0.97, "PBE0": 1.36, "r2SCAN": 0.03}, "below_conduction_band_in_HSE06_eV": 3.21}, {"transition": "(+3/+1)", "above_valence_band_eV": {"HSE06": 1.27, "PBE0": 1.66, "r2SCAN": 0.35, "r2SCAN_in_the_large_cell": 0.33}, "below_conduction_band_in_HSE06_eV": 2.91}, {"transition": "(+1/-1)", "above_valence_band_eV": {"HSE06": 2.94, "PBE0": 3.33, "r2SCAN": 2.05, "r2SCAN_in_the_large_cell": 2.06}, "below_conduction_band_in_HSE06_eV": 1.24}], "levels_of_metastable_charges_between": [{"transition": "(+5/+4)", "above_valence_band_eV": {"HSE06": 1.27, "r2SCAN": 0.21}, "below_conduction_band_in_HSE06_eV": 2.91}, {"transition": "(+4/+3)", "above_valence_band_eV": {"HSE06": 0.67, "r2SCAN": -0.16}, "below_conduction_band_in_HSE06_eV": 3.51}, {"transition": "(+3/+2)", "above_valence_band_eV": {"HSE06": 1.51, "r2SCAN": 0.45}, "below_conduction_band_in_HSE06_eV": 2.67}, {"transition": "(+2/+1)", "above_valence_band_eV": {"HSE06": 1.04, "r2SCAN": 0.24}, "below_conduction_band_in_HSE06_eV": 3.15}, {"transition": "(+1/0)", "above_valence_band_eV": {"HSE06": 3.41, "r2SCAN": 2.38}, "below_conduction_band_in_HSE06_eV": 0.77}, {"transition": "(0/-1)", "above_valence_band_eV": {"HSE06": 2.47, "r2SCAN": 1.72}, "below_conduction_band_in_HSE06_eV": 1.71}], "parts_alone": {"N_O": {"stable_charges_in_HSE06": [4, 2, 1, 0, -1], "charge_transition_levels": [{"transition": "(+4/+2)", "above_valence_band_eV": {"HSE06": 0.97, "PBE0": 1.35, "r2SCAN": 0.0, "r2SCAN_in_the_large_cell": 0.0}, "below_conduction_band_in_HSE06_eV": 3.21}, {"transition": "(+2/+1)", "above_valence_band_eV": {"HSE06": 1.22, "PBE0": 1.61, "r2SCAN": 0.31, "r2SCAN_in_the_large_cell": 0.31}, "below_conduction_band_in_HSE06_eV": 2.96}, {"transition": "(+1/0)", "above_valence_band_eV": {"HSE06": 1.61, "PBE0": 1.99, "r2SCAN": 0.55, "r2SCAN_in_the_large_cell": 0.57}, "below_conduction_band_in_HSE06_eV": 2.58}, {"transition": "(0/-1)", "above_valence_band_eV": {"HSE06": 2.48, "PBE0": 2.87, "r2SCAN": 1.72, "r2SCAN_in_the_large_cell": 1.73}, "below_conduction_band_in_HSE06_eV": 1.71}], "levels_of_metastable_charges_between": [{"transition": "(+4/+3)", "above_valence_band_eV": {"HSE06": 1.07, "PBE0": 1.46, "r2SCAN": 0.09, "r2SCAN_in_the_large_cell": 0.08}, "below_conduction_band_in_HSE06_eV": 3.11}, {"transition": "(+3/+2)", "above_valence_band_eV": {"HSE06": 0.87, "PBE0": 1.25, "r2SCAN": -0.08, "r2SCAN_in_the_large_cell": -0.08}, "below_conduction_band_in_HSE06_eV": 3.31}]}, "S_O": {"stable_charges_in_HSE06": [4, 2, 0], "charge_transition_levels": [{"transition": "(+4/+2)", "above_valence_band_eV": {"HSE06": 1.18, "PBE0": 1.57, "r2SCAN": 0.25, "r2SCAN_in_the_large_cell": 0.26}, "below_conduction_band_in_HSE06_eV": 3.0}, {"transition": "(+2/0)", "above_valence_band_eV": {"HSE06": 1.55, "PBE0": 1.94, "r2SCAN": 0.64, "r2SCAN_in_the_large_cell": 0.64}, "below_conduction_band_in_HSE06_eV": 2.63}], "levels_of_metastable_charges_between": [{"transition": "(+4/+3)", "above_valence_band_eV": {"HSE06": 1.83, "r2SCAN": 0.7}, "below_conduction_band_in_HSE06_eV": 2.35}, {"transition": "(+3/+2)", "above_valence_band_eV": {"HSE06": 0.53, "r2SCAN": -0.2}, "below_conduction_band_in_HSE06_eV": 3.65}, {"transition": "(+2/+1)", "above_valence_band_eV": {"HSE06": 2.06, "PBE0": 2.45, "r2SCAN": 0.9, "r2SCAN_in_the_large_cell": 0.9}, "below_conduction_band_in_HSE06_eV": 2.13}, {"transition": "(+1/0)", "above_valence_band_eV": {"HSE06": 1.05, "PBE0": 1.43, "r2SCAN": 0.38, "r2SCAN_in_the_large_cell": 0.38}, "below_conduction_band_in_HSE06_eV": 3.14}]}}, "states": [{"method": "HSE06", "charge": 5, "stable_for_fermi_levels_eV": [0.0, 0.97], "net_spin_μB": 0, "structure": "One N lies between the sites, with 1 S at 1.56 Å, 2 Ga at 1.95 to 1.98 Å and 1 O at 2.41 Å. One S lies between the sites, with 1 N at 1.56 Å, 2 O at 1.56 to 1.60 Å and 1 Ga at 2.58 Å. A 4-fold site of O is empty, 1.18 Å from the N and 2.72 Å from the S. A 3-fold site of O is empty, 1.81 Å from the N and 1.41 Å from the S. The two empty sites are 2.84 Å apart. Those two atoms are 1.56 Å apart. Of the host's other atoms, these have drawn together: Ga–Ga from 3.61 to 2.77 Å. Of the host's other atoms, these have drawn apart: Ga–O from 1.94 to 3.01 Å and Ga–O from 1.94 to 2.55 Å.", "energy_eV": {"HSE06": -157.276}, "of_which_Kumagai_Oba_correction_eV": 3.699, "nearest_atoms": ["N 0.29 -0.21 0.33", "S 0.20 0.31 -1.14", "O 0.91 1.69 -1.27", "O 1.37 -0.57 -1.78", "Ga 2.14 -0.80 0.16", "Ga -1.48 -0.97 0.79", "Ga -1.48 2.43 0.93", "Ga 0.33 -2.46 2.94", "Ga 0.30 0.89 2.95", "O 0.06 -0.77 3.83", "O -1.45 -2.28 2.14", "O -1.52 0.74 2.04", "O -0.03 0.70 -3.75", "O -1.08 -2.38 -0.50", "Ga -1.79 0.65 -3.23"], "next_state_found": {"method": "HSE06", "higher_by_eV": {"HSE06": 0.07}, "net_spin_μB": 0, "structure": "One N lies 0.97 Å from a 4-fold site of O, with 1 S at 1.57 Å, 2 Ga at 1.93 to 2.01 Å and 1 O at 2.51 Å. One S lies between the sites, with 2 O at 1.54 to 1.58 Å and 1 N at 1.57 Å. A 3-fold site of O is empty, 2.04 Å from the N and 1.56 Å from the S. Those two atoms are 1.57 Å apart. Of the host's other atoms, these have drawn together: Ga–Ga from 3.61 to 2.79 Å. Of the host's other atoms, these have drawn apart: Ga–O from 1.83 to 2.82 Å and Ga–O from 1.94 to 3.16 Å."}}, {"method": "HSE06", "charge": 4, "stable_for_fermi_levels_eV": null, "net_spin_μB": 1, "structure": "One N lies between the sites, with 1 S at 1.56 Å, 2 Ga at 1.97 to 2.02 Å and 1 O at 2.56 Å. One S lies 0.82 Å from a 3-fold site of O, with 1 N at 1.56 Å, 1 O at 1.57 Å and 1 Ga at 2.55 Å. A 4-fold site of O is empty, 1.34 Å from the N and 2.87 Å from the S. Those two atoms are 1.56 Å apart. Of the host's other atoms, these have drawn together: Ga–Ga from 3.61 to 2.78 Å. Of the host's other atoms, these have drawn apart: Ga–O from 1.94 to 2.92 Å. Its largest moments, in μB, are 0.45 on N and 0.31 on S.", "energy_eV": {"HSE06": -156.006}, "of_which_Kumagai_Oba_correction_eV": 2.457}, {"method": "HSE06", "charge": 3, "stable_for_fermi_levels_eV": [0.97, 1.27], "net_spin_μB": 0, "structure": "One N lies 0.33 Å from a 3-fold site of O, with 1 S at 1.61 Å and 3 Ga at 1.94 to 2.27 Å. One S lies between the sites, with 1 N at 1.61 Å, 1 O at 1.62 Å and 3 Ga at 2.36 to 2.72 Å. A 3-fold site of O is empty, 2.79 Å from the N and 1.45 Å from the S. Those two atoms are 1.61 Å apart. Of the host's other atoms, these have drawn apart: O–Ga from 1.94 to 2.76 Å.", "energy_eV": {"HSE06": -155.338}, "of_which_Kumagai_Oba_correction_eV": 1.478, "nearest_atoms": ["N -1.25 0.54 0.48", "S 0.29 0.30 0.06", "O 0.89 1.79 -0.17", "Ga -2.05 0.67 -1.28", "Ga -1.83 -0.89 1.92", "Ga 1.36 -2.55 -1.92", "Ga 1.41 0.71 -2.11", "Ga -1.78 2.22 1.90", "Ga 1.56 -0.75 1.75", "O 1.50 -0.89 -3.11"], "next_state_found": {"method": "HSE06", "higher_by_eV": {"HSE06": 0.12}, "net_spin_μB": 0, "structure": "One N lies 0.49 Å from a 3-fold site of O, with 1 S at 1.62 Å, 2 Ga at 1.94 to 2.06 Å and 1 O at 2.49 Å. One S lies between the sites, with 1 N at 1.62 Å, 1 O at 1.63 Å and 2 Ga at 2.31 to 2.70 Å. A 3-fold site of O is empty, 2.63 Å from the N and 1.22 Å from the S. Those two atoms are 1.62 Å apart. Of the host's other atoms, these have drawn apart: O–Ga from 1.94 to 2.66 Å."}}, {"method": "HSE06", "charge": 2, "stable_for_fermi_levels_eV": null, "net_spin_μB": 1, "structure": "One N lies 0.76 Å from a 3-fold site of O, with 1 S at 1.62 Å and 2 Ga at 1.95 to 2.10 Å. One S lies 0.79 Å from a 3-fold site of O, with 1 N at 1.62 Å, 4 Ga at 2.28 to 2.86 Å and 4 O at 2.83 to 2.90 Å. Those two atoms are 1.62 Å apart. Its largest moments, in μB, are 0.51 on N and 0.32 on S.", "energy_eV": {"HSE06": -153.827}, "of_which_Kumagai_Oba_correction_eV": 0.727}, {"method": "HSE06", "charge": 1, "stable_for_fermi_levels_eV": [1.27, 2.94], "net_spin_μB": 0, "structure": "One N lies 0.50 Å from a 3-fold site of O, with 1 S at 1.71 Å and 3 Ga at 1.96 to 2.07 Å. One S lies 0.60 Å from a 3-fold site of O, with 1 N at 1.71 Å, 5 Ga at 2.26 to 2.92 Å and 4 O at 2.77 to 2.87 Å. Those two atoms are 1.71 Å apart.", "energy_eV": {"HSE06": -152.79}, "of_which_Kumagai_Oba_correction_eV": 0.233, "nearest_atoms": ["N 0.19 0.00 -0.83", "S -0.19 0.00 0.83", "Ga -0.75 1.55 -1.57", "Ga -0.74 -1.56 -1.57", "Ga 2.25 -0.01 -1.00", "Ga 0.91 -1.75 1.75", "Ga 0.91 1.75 1.76", "Ga -2.49 0.00 1.14"], "next_state_found": {"method": "HSE06", "higher_by_eV": {"HSE06": 0.73}, "net_spin_μB": 0, "structure": "One N lies 0.47 Å from a 3-fold site of O, with 1 S at 1.75 Å and 3 Ga at 1.91 to 2.34 Å. One S lies 0.89 Å from a 3-fold site of O, with 1 N at 1.75 Å, 3 Ga at 2.23 to 2.74 Å and 2 O at 2.79 to 2.83 Å. Those two atoms are 1.75 Å apart."}}, {"method": "HSE06", "charge": 0, "stable_for_fermi_levels_eV": null, "net_spin_μB": 1, "structure": "One N lies on a 3-fold site of O, with 3 Ga at 1.86 to 1.94 Å. One S lies 0.42 Å from a 3-fold site of O, with 3 Ga at 2.19 to 2.28 Å and 2 O at 2.83 Å. Those two atoms are 3.21 Å apart. Its largest moments, in μB, are 0.86 on N.", "energy_eV": {"HSE06": -149.379}, "of_which_Kumagai_Oba_correction_eV": 0}, {"method": "HSE06", "charge": -1, "stable_for_fermi_levels_eV": [2.94, 4.18], "net_spin_μB": 0, "structure": "One N lies on a 4-fold site of O, with 4 Ga at 1.85 to 1.99 Å. One S lies 0.49 Å from a 3-fold site of O, with 3 Ga at 2.16 to 2.32 Å. Those two atoms are 2.88 Å apart.", "energy_eV": {"HSE06": -146.91}, "of_which_Kumagai_Oba_correction_eV": 0.076, "nearest_atoms": ["N 0.48 0.00 -1.36", "S -0.48 0.00 1.36", "Ga 1.81 0.01 -2.64", "Ga -1.31 0.00 -2.10", "Ga 0.38 1.56 -0.13", "Ga 0.38 -1.55 -0.12", "Ga 0.54 0.00 3.27"], "next_state_found": {"method": "HSE06", "higher_by_eV": {"HSE06": 0.03}, "net_spin_μB": 0, "structure": "One S lies 0.41 Å from a 3-fold site of O, with 3 Ga at 2.21 to 2.26 Å and 2 O at 2.84 Å. One N lies on a 4-fold site of O, with 4 Ga at 1.83 to 1.94 Å. Those two atoms are 3.17 Å apart."}}], "search": {"charges_tried": [-3, -2, -1, 0, 1, 2, 3, 4, 5, 6, 7], "r2SCAN_relaxations_in_the_small_cell": 604, "r2SCAN_relaxations_in_the_main_cell": 54, "HSE06_relaxations": 32}, "host_crystal": {"lattice": "relaxed in r²SCAN", "primitive_cell_Å": ["0.0000 3.0389 0.0000", "-1.3883 0.0000 5.6397", "6.1273 -1.5195 0.0024"], "atoms_Å": ["Ga 0.7000 0.0000 1.6630", "Ga 4.0390 1.5195 3.9792", "Ga 3.9246 0.0000 1.0480", "Ga 0.8144 1.5195 4.5941", "O 1.1667 0.0000 3.4363", "O 3.5723 1.5195 2.2059", "O 2.0360 0.0000 0.3591", "O 2.7030 1.5195 5.2830", "O 5.0319 0.0000 4.2674", "O -0.2929 1.5195 1.3748"], "static_permittivity_in_r2SCAN_xx_yy_zz": [10.2, 10.4, 12.2], "supercells": {"small": {"atoms": 80, "nearest_image_Å": 9.5}, "main": {"atoms": 170, "nearest_image_Å": 12.6, "matrix": [[-2, -2, -1], [-4, 1, 0], [1, -1, -2]], "k_point": [0.23, -0.188, -0.083]}, "large": {"atoms": 340, "nearest_image_Å": 16.3}}}, "notes_on_the_results": {"notes_with_values_in_HSE06_unless_they_name_another_method": ["N_O–S_O(+5) has a charge correction of 3.7 eV, so its energy is less sure.", "N_O–S_O(+5) fits a point charge poorly, so its correction may be off by 0.3 eV, by a rough estimate.", "N_O–S_O(+5) has a state in which atoms of the host have joined or left their sites, which isn't counted, whether the host or a guest holds the further holes. It would lie under the less positive charges for a Fermi level below 1.29 eV. The state that is given lies 0.69 eV above it.", "N_O–S_O(+7) has a state in which atoms of the host have joined or left their sites, which isn't counted, whether the host or a guest holds the further holes. It would lie under the less positive charges for a Fermi level below 0.99 eV.", "N_O(+5) has a state in which atoms of the host have joined or left their sites, which isn't counted, whether the host or a guest holds the further holes. It would lie under the less positive charges for a Fermi level below 1.03 eV.", "S_O(+4) has a charge correction of 2.5 eV, so its energy is less sure.", "S_O(+4) has a state in which atoms of the host have joined or left their sites, which isn't counted, whether the host or a guest holds the further holes. It would lie under the less positive charges for a Fermi level below 1.31 eV. The state that is given lies 0.26 eV above it.", "S_O(+5) has a state in which atoms of the host have joined or left their sites, which isn't counted, whether the host or a guest holds the further holes. It would lie under the less positive charges for a Fermi level below 1.03 eV.", "S_O(+6) has a state in which atoms of the host have joined or left their sites, which isn't counted, whether the host or a guest holds the further holes. It would lie under the less positive charges for a Fermi level below 1.29 eV.", "In HSE06 the host traps a hole by itself, 0.24 eV from the band's edge, so a further one that a defect holds no more than 0.05 eV deeper isn't counted."]}, "run_times": ["search of many r²SCAN relaxations, four at a time, in the small cell, 13 runs (80 atoms): 491 to 1,719 s each on 16 vCPUs (AMD EPYC).", "r²SCAN relaxation, in the main cell, 58 runs: 52 to 341 s each on 8 vCPUs (AMD EPYC, Intel Xeon).", "HSE06 band edges, in the primitive cell (10 atoms): 16 s on 32 vCPUs (AMD EPYC).", "r²SCAN band edges, in the primitive cell, 2 runs (10 atoms): 4 to 44 s each on 32 vCPUs (AMD EPYC).", "HSE06 relaxation, in the main cell, 33 runs: 7 to 26 s each on one H100.", "r²SCAN relaxation, in the large cell: 58 s on 32 vCPUs (AMD EPYC).", "r²SCAN relaxation, in the large cell, 4 runs: 6 to 8 s each on one H100.", "PBE0 relaxation, in the main cell, 5 runs: 6 to 8 s each on one H100.", "PBE0 band edges, in the primitive cell (10 atoms): 13 s on 32 vCPUs (AMD EPYC)."]}